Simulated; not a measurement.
{"formula": "Co2NiCuN", "space_group": "P4/mmm", "property": "relaxed structure and formation energy", "method": {"name": "r²SCAN", "program": "dft", "known_error": "On magnetic metals in our tests, it missed measured formation enthalpies by 0.08 eV per atom and volumes by 2% on average. Its competing phases and elements may have used any of our builds. Put on one zero, their energies agreed within 0.13 meV per atom in nine of ten, but about one magnetic run in fifty ended in another state."}, "notes": ["A learned potential took the relaxation's first steps, and DFT finished it. No distortion of lower symmetry was looked for, except any that an order of spins or orbitals brings, so the crystal may be unstable against one.", "The hull is built from a list of measured and predicted phases of these elements, in the same method. Most of those were relaxed by a learned potential and then loosely by DFT, which in a few left the potential's cell as it was.", "In our tests the cohesive energies of 22 transition metals missed by 0.4 eV per atom on average, and a compound carries its elements' errors in proportion.", "The states at the Fermi level are averaged over about 0.1 eV.", "Our list of phases has no other structure of this formula, so none was compared.", "r²SCAN can give a metal moments that are too large, or that the real one lacks, and can choose the wrong order."], "structure": {"cell": {"a": 3.714, "c": 3.735}, "sites": [["Co", "2e", 0, 0.5, 0.5], ["Ni", "1a", 0, 0, 0], ["Cu", "1c", 0.5, 0.5, 0], ["N", "1b", 0, 0, 0.5]], "relaxed_in": "r²SCAN", "before_relaxation": {"source": "a calculated one from the Alexandria database", "space_group": "P4/mmm", "cell": {"a": 3.722, "c": 3.764}, "sites": [["Co", "2e", 0, 0.5, 0.5], ["Ni", "1a", 0, 0, 0], ["Cu", "1c", 0.5, 0.5, 0], ["N", "1b", 0, 0, 0.5]]}}, "values": {"formation_energy_eV_per_atom": 0.052, "energy_above_hull_meV_per_atom": 68, "cohesive_energy_eV_per_atom": 4.51, "band_gap_eV": 0.0, "states_at_fermi_level_per_eV_per_atom": 0.63, "unenhanced_sommerfeld_coefficient_mJ_per_K2_per_mol_of_atoms": 1.47, "density_g_per_cm3": 8.19, "volume_Å3_per_atom": 10.3, "magnetic_order": "ferromagnetic", "kind_of_order_is_decided_in_this_method": true, "net_moment_μB_per_formula_unit": 3.73, "dimensions_of_bonding": 3, "is_polar": false, "nearest_neighbours_Å": {"Co–N": 1.86, "Ni–N": 1.87, "Ni–Cu": 2.63}, "neighbours": {"Co": "2 N at 1.86 Å (180° apart), 4 Co at 2.63 Å, 4 Ni at 2.63 Å and 4 Cu at 2.63 Å", "Ni": "2 N at 1.87 Å (180° apart), 4 Cu at 2.63 Å and 8 Co at 2.63 Å", "Cu": "4 Ni at 2.63 Å and 8 Co at 2.63 Å [cuboctahedron]", "N": "4 Co at 1.86 Å and 2 Ni at 1.87 Å [NCo₄Ni₂ octahedron]"}, "shortest_distances_of_other_pairs_Å": {"Ni–Ni": 3.71, "Cu–Cu": 3.71}, "lowest_mixture_of_other_formulas": [{"formula": "Co3Ni", "space_group": "P6_3/mmc", "share_of_atoms": 0.4, "formation_energy_eV_per_atom": -0.021, "structure_is_from": "the Materials Project"}, {"formula": "N2", "space_group": "Pa-3", "share_of_atoms": 0.2, "formation_energy_eV_per_atom": -0.016, "structure_is_from": "the Materials Project"}, {"formula": "CoNi", "space_group": "Pmma", "share_of_atoms": 0.2, "formation_energy_eV_per_atom": -0.024, "structure_is_from": "our own calculations"}, {"formula": "Cu", "share_of_atoms": 0.2}], "energy_above_that_mixture_meV_per_atom": 68}, "notes_on_the_results": {"notes": ["The formation energy is relative to ferromagnetic fcc Co (lower in r²SCAN than its usual form), ferromagnetic fcc Ni, fcc Cu and N₂ molecules."]}, "run_times": {"relaxation_and_ground_state": ["The learned potential PET-OMat, first guess at the structure, which DFT may not use (5 atoms): 8 s on 4 vCPUs (AMD EPYC).", "r²SCAN single point, 16 runs: from 5 s (5 atoms, 180 k-points, spin-polarised) to 65 s (5 atoms, 1,694 k-points, spin-polarised) on 4 vCPUs (Intel Xeon), summing to 5.2 min.", "r²SCAN single point, 5 runs (spin-polarised): from 17 s (10 atoms, 968 k-points) to 88 s (20 atoms, 512 k-points) on 16 vCPUs (Intel Xeon), summing to 4.5 min.", "r²SCAN relaxation (5 atoms, 686 k-points, spin-polarised, 5 steps): 14 s on 4 vCPUs (Intel Xeon).", "r²SCAN relaxation, 4 runs (spin-polarised): from 10 s (10 atoms, 384 k-points, 5 steps) to 41 s (10 atoms, 7×7×7 k-mesh, 8 steps) on 16 vCPUs (Intel Xeon), summing to 91 s.", "r²SCAN single point with band energies (5 atoms, 2,048 k-points, bands at 356 k-points, spin-polarised): 33 s on 16 vCPUs (Intel Xeon).", "Together these used 2.1 vCPU-hours."]}}